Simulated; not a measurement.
{"formula": "Sr2DyNbO6", "space_group": "P2_1/c", "property": "doping limits", "method": {"name": "r²SCAN supercells of the charged native defects, at one k-point, relaxed in VASP, given their energies by single points in our DFT code, corrected for their size, and set against HSE06's band edges", "program": "VASP 6.6.1 for the supercells' structures, with our DFT code for their energies, our DFT code for the band edges and the permittivity, and pydefect 0.10.1 for the correction", "known_error": "Where two crystals' limits differed by 0.75 eV or more, the one with the lower value had reached the higher measured carrier density in 26 of 26 p-type pairs, mostly against three oxides, and 36 of 47 n-type ones, and in wide gaps the limits can be too hopeful by 0.7 eV or more. Those tests had VASP's energies for the supercells, and not our DFT code's. The cells weren't relaxed again in our DFT code, which would usually change the energies only slightly."}, "notes": ["The limits are from vacancies of Sr, Dy, Nb and O; interstitial Sr, Dy, Nb and O; the antisites O on Sr, O on Dy, O on Nb, Sr on O, Dy on O, Dy on Sr, Nb on O, Nb on Sr, Nb on Dy, Sr on Dy, Sr on Nb and Dy on Nb. Net charges are in brackets, with any spin. With its electrons paired, each is taken at its usual charges, or, if it has none, at growing charges of both signs, up to one that is too great for it, and beyond 4 only as far as its ions' full charges lead. Unpaired electrons are tried where one of those states has a level for them. A listed state needn't be the defect's stable one anywhere in the gap, and at a high charge may include carriers that the host traps beside it. The supercell has 80 atoms, and its images lie 11.6 Å apart. There, at one mean-value k-point, away from Γ, VASP relaxed 151 defect structures with PBEsol, and then, with r²SCAN, each defect's best at each charge that it held. A relaxation stops, often at its first step in the second functional, once it is predicted to gain under 4 meV more in the first or 8 meV in the second, and that gain is counted. One that runs out of steps may have up to 50 meV left. The size correction (after Kumagai and Oba) uses a static permittivity of 29 to 35 by axis.", "A limit is the Fermi level at which the first of these native defects costs nothing, and says nothing of whether a dopant dissolves or is shallow.", "The remaining notes are on the crystal's structure and ground state.", "Dy is calculated as trivalent, with its 4f electrons held in the core, so their moment and levels are left out. Its PAW file is pslibrary's, regenerated with an added f projector that was set by agreement with VASP.", "The gap in r²SCAN is usually too narrow, but the 4f levels that are left out, above all Pr's and Tb's, can really lie inside a wide gap, and make the real one narrower still."], "structure": {"cell": {"a": 5.806, "b": 5.887, "c": 10.067, "beta": 125.01}, "sites": [["Sr", "4e", 0.2583, 0.0375, 0.7496], ["Dy", "2a", 0, 0, 0], ["Nb", "2d", 0.5, 0, 0.5], ["O", "4e", 0.1837, 0.0243, 0.2654], ["O", "4e", 0.2676, 0.6968, 0.0416], ["O", "4e", 0.351, 0.2253, 0.0453]], "relaxed_in": "r²SCAN", "starting_structure": "a calculated one from the Open Quantum Materials Database"}, "values": {"host_band_gap_eV": 4.87, "p_type_limit_above_valence_band_eV": 1.78, "n_type_limit_below_conduction_band_eV": 0.01, "growth_for_these_limits": "the best for each doping", "are_only_lower_bounds": true}, "ground_state": {"method": "r²SCAN", "program": "our DFT code", "energy_above_hull_meV_per_atom": 0, "magnetic_order_without_4f_moments": "none"}, "notes_on_the_results": {"notes": ["Aligned by the mean electrostatic potential, HSE06's valence-band top lies 0.75 eV below r²SCAN's, and its conduction-band bottom 0.32 eV above r²SCAN's, whose gap is 3.80 eV with the supercell's settings. The 4f electrons of Dy are held in the core, so any band edge, level or trapping that they would bring is left out. HSE06 can make a gap this wide too narrow, and both limits too hopeful. In our tests the limits were up to 0.7 eV too hopeful in main-group oxides and nitrides, and the gaps fell shortest in salts, while those of titanates and a tantalate were about right. The chemical potentials are bounded by the crystal's competing phases, calculated in our DFT code with r²SCAN at 0 K, and by O₂ at 1000 K and 1 bar, with free energies from CODATA and the NIST-JANAF tables. Any lower form of its own formula is ignored.", "The formation energies and limits are from single points in our DFT code with r²SCAN, at the same k-point, on the structures that VASP relaxed in that functional. The elements' energies are our DFT code's too, as the chemical potentials are. The structures, the spins and the orbitals that decide which states count are VASP's. So are r²SCAN's own gap and band edges above, and the energy by which the perfect crystal traps a carrier, which therefore compares only roughly with the energies here. Our DFT code holds the 4f electrons of Dy in the core too, with an f projector that was set by agreement with VASP.", "p-type limit: 1.78 eV, counted from the valence-band top into the gap. With the Fermi level there, Nb on Dy (2+) costs nothing. This is in the growth that favours p-type doping most, with chemical potentials, counted from the elements at 0 K, of −4.85 eV for Sr, −8.16 eV for Dy, −9.50 eV for Nb and −1.10 eV for O, in equilibrium with O₂ gas at 1000 K and 1 bar, solid SrO from the Materials Project and solid SrDy₂O₄ from the Materials Project.", "In that growth, with the Fermi level at the valence-band top, the formation energies, in the order in which the donors would pin it, are −3.56 eV for Nb on Dy (2+), −2.35 eV for the O vacancy (2+), −1.13 eV for Dy on Sr (+), an uncertain amount for Nb on O (7+), −2.23 eV for Nb on Sr (3+), an uncertain amount for Nb on O (6+, spin 1/2), −1.84 eV for Dy on O (5+), −1.39 eV for Sr on O (4+), −0.08 eV for interstitial Nb (4+, spin 1/2), 0.64 eV for interstitial Sr (3+, spin 1/2), an uncertain amount for Nb on O (5+), 0.98 eV for Dy on O (4+, spin 1/2), 0.65 eV for Nb on Dy (+, spin 1/2), 2.09 eV for Sr on O (3+, spin 1/2), 1.64 eV for Nb on Sr (2+, spin 1/2), an uncertain amount for Nb on O (4+, spin 1/2), 1.26 eV for the O vacancy (+, spin 1/2), 4.50 eV for Dy on O (3+), 3.23 eV for interstitial Dy (2+, spin 1/2), 7.43 eV for Nb on O (3+), 5.23 eV for O on Sr (2+), 6.09 eV for Sr on O (2+), 6.59 eV for O on Nb (2+, spin 3/2), 10.12 eV for O on Nb (3+), 4.27 eV for O on Sr (+, spin 1/2), 8.67 eV for Dy on O (2+, spin 1/2), 4.94 eV for O on Dy (+), 11.39 eV for Nb on O (2+, spin 1/2), 7.68 eV for O on Nb (+, spin 1), 13.39 eV for Dy on O (+) and 15.67 eV for Nb on O (+). The energy of interstitial Sr (2+) isn't given, since its structure may not be the lowest. The energy of interstitial Dy (3+) isn't given, since its structure may not be the lowest. The energy of interstitial Nb (5+) isn't given, since its structure may not be the lowest. Where an amount is called uncertain, the potentials at the distant atoms, on which its correction for the supercell's size is aligned, disagree among themselves. Where a defect costs more at a greater charge, by these energies it never takes that charge with the Fermi level in the gap. For a lower form of Dy on O (5+) and a lower form of Nb on O (7+) there is only a rough estimate from PBEsol, by which each would pin the Fermi level later. Nb on Dy (2+) has 6 O at 2.02 to 2.05 Å, where Dy had 6 O at 2.24 Å.", "n-type limit: 0.01 eV, counted from the conduction-band bottom into the gap. With the Fermi level there, the Dy vacancy (3−) and Sr on Dy (−) cost nothing. By HSE06's edges that is too near the edge to tell whether n-type doping is hindered. This is in the growth that favours n-type doping most, with chemical potentials, counted from the elements at 0 K, of −1.44 eV for Sr, −2.68 eV for Dy, 0.00 eV for Nb and −4.73 eV for O, in equilibrium with elemental Nb and solid Dy₂O₃ from the Materials Project.", "In that growth, with the Fermi level at the conduction-band bottom, the formation energies, in the order in which the acceptors would pin it, are −0.03 eV for the Dy vacancy (3−), −0.01 eV for Sr on Dy (−), 0.09 eV for Dy on Nb (2−), 0.31 eV for the Sr vacancy (2−), 2.10 eV for O on Sr (4−), 2.01 eV for Sr on Nb (3−), 3.60 eV for the Nb vacancy (5−), 4.02 eV for O on Sr (3−, spin 1/2), 6.40 eV for the Nb vacancy (4−, spin 1/2), 8.72 eV for O on Nb (5−), 5.49 eV for O on Dy (3−), 5.16 eV for Sr on Nb (2−, spin 1/2), 11.23 eV for O on Nb (4−, spin 1/2), 5.71 eV for O on Sr (2−), 3.57 eV for interstitial O (−, spin 1/2), 3.73 eV for Dy on Nb (−, spin 1/2), 8.64 eV for O on Dy (2−, spin 1/2), 13.65 eV for O on Nb (3−), 7.73 eV for Nb on O (−), 15.90 eV for O on Nb (2−, spin 1/2), 9.26 eV for O on Sr (−, spin 1/2), 11.89 eV for O on Dy (−) and 18.92 eV for O on Nb (−, spin 1). The energy of interstitial O (2−) isn't given, since its structure may not be the lowest. For O on Nb (7−) there is only a rough estimate from PBEsol, by which it would pin the Fermi level later. Around the Dy vacancy (3−), its 6 nearest O (at first 2.24 Å away) move about 0.1 Å outwards.", "O on Sr (4+), O on Sr (3+), O on Dy (3+) and O on Dy (2+) are left out, since each doesn't hold that charge here, and takes electrons from the valence band or from distant atoms. O on Dy (5−), O on Dy (4−), Sr on O (2−), Sr on O (−), Dy on O (−), Nb on O (3−) and Nb on O (2−) are left out, since each doesn't hold that charge here, and gives electrons to the conduction band or to distant atoms. Whether a defect holds a charge was tested only in PBEsol or r²SCAN, so a state that is left out might be held with the Fermi level between r²SCAN's band edge and HSE06's. The n-type limit lies beyond r²SCAN's own band edge, so such a state could pin the Fermi level sooner. One of the runs for each of O on Dy (5−), O on Nb (5−) and O on Nb (4−, spin 1/2) gave no usable energy, so a cheaper form may have been missed. A hole or an electron in a wide orbital that is made of a band's own states is taken to move with that band's edge from r²SCAN to HSE06. The formation energies above include that change, which is 0.75 eV for interstitial Sr (3+, spin 1/2), 1.50 eV for O on Sr (2+), 3.00 eV for O on Nb (3+) and 0.65 eV for Nb on O (−).", "A self-trapped electron in the perfect crystal, which isn't counted here, costs nothing with the Fermi level 0.33 eV below the conduction-band bottom, by VASP, so it may pin the Fermi level there first."]}, "run_times": {"this_property": ["Our DFT code, r²SCAN single point (20 atoms, 36 k-points): 15 s on 4 vCPUs (AMD EPYC).", "Our DFT code, HSE06 single point with band energies (20 atoms, 24 k-points, bands at 5 k-points): 1.9 min on 16 vCPUs (AMD EPYC).", "Our DFT code, r²SCAN single point with band energies (20 atoms, 64 k-points, bands at 4 k-points): 21 s on 4 vCPUs (AMD EPYC).", "Our DFT code, r²SCAN DFPT Γ-point phonons, permittivity and Born charges with their ground state (20 atoms, 36 k-points, 144-point k-mesh for the field's response in a reduced basis): 8.5 min on 16 vCPUs (AMD EPYC).", "pydefect, finite-size charge corrections, 209 runs: 2 to 4 s each on 4 vCPUs, summing to 8.4 min.", "Our DFT code, r²SCAN single point, 59 runs (1 k-point): from 9 s (80 atoms, charged cell) to 2.2 min (80 atoms, spin-polarised, charged cell) on 16 vCPUs (Intel Xeon), summing to 40 min.", "Its runs, timed or not, include those on the perfect crystal, and any on an element, but not those behind its hull of competing phases."]}}